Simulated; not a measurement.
{"material": "amorphous Al₀.₆Ca₀.₄O₀.₇₉N₀.₃₄ on Si", "family": "amorphous insulators on silicon, germanium and other cubic channels", "design": {"channel": "Si", "host": "Al", "guest": "Ca", "share": 0.4, "nitrogen": 0.3}, "what": "one periodic stack of amorphous Al₀.₆Ca₀.₄O₀.₇₉N₀.₃₄ and Si(001), with two interfaces", "formula": "Al39Ca26N27O60Si88", "method": "A stack is periodic, with two abrupt interfaces on Si(001), and has no native oxide, interlayer, hydrogen or fixed charge. The insulator has just enough extra anions to take the electrons of the faces' cut bonds. The insulator was melted and quenched between the faces by the learned potential PET-MAD, with every mass set to 25 u, under restraints that keep the channel whole, its back bonds free of anions, the anions apart and the film unpolarised. Then r²SCAN relaxed it for up to about eight steps at one k-point, with the channel's inner planes held, and lined up the two sides by the potentials at their atoms. The insulator's edges are medians over 6 cells of the glass alone, which PET-MAD quenched and r²SCAN relaxed. They are from PBE0 with 1/ε∞ of exact exchange, in one snapshot of PET-MAD's zero-point and 300 K vibrations. The channel's edges are HSE06's at r²SCAN's lattice, with the valence edge raised as spin–orbit coupling raises r²SCAN's. The code is our DFT code, but for the channel's lattice and spin–orbit shift and the glass's ε∞, which are VASP's.", "check_against_measurements": {"summary": "This method failed its check, against internal photoemission from one group on 12 channels and photoemission from seven groups on silicon. Between channels, a change in the insulator's conduction edge over the channel's valence edge was 0.68 eV off (root mean square), where 0.5 was allowed and predicting no change gives 0.70. A change of insulator was 0.69 eV off for electrons, against 0.64, and 0.87 for holes, against 0.92. Without silica, both were about twice as far off as predicting no change. Against internal photoemission, the conduction edges of insulators other than silica lay 0.5 eV too low on silicon, on average, and 0.5 eV too high on germanium. Barriers for holes were 0.7 eV too high on average, and Al₂O₃'s and HfO₂'s on silicon 0.9 to 2.3 eV too high. Nine of the alloy channels weren't compared, SiGe among them. The channel's gap, which the barrier for electrons subtracts, is unchecked, as are the density, the permittivity and the bonds.", "properties": {}}, "caveats": ["The potential feels no long-range field, and it sets where the ions near the interface end up, and so the interface's dipole. Melting eight pairs again in r²SCAN moved their mean barriers by up to 0.7 eV, and the standard errors leave that out.", "A stack has a gap if r²SCAN gives it over 0.3 eV at its one k-point. The others are averaged in, and the mean is unsound if they are the majority.", "By our own rule, a cell is partly crystallised if its cations' strongest Bragg peak is over half a perfect crystal's. Glassy ones have 0.15 to 0.4 of it, and some lie between.", "The hybrid's gaps of these glasses can miss those of real films by about 2 eV either way. Silica's is 9.9 eV against a measured 8.9 (Afanas'ev and Stesmans, 2000)."], "why_null": "On silicon, melts by this potential put the conduction edges of Al₂O₃, AlN and ZrO₂ 0.9 to 1.7 eV below those from internal photoemission, so such melts' barriers are left null where the cations are mostly Al or mostly Zr.", "against_photoemission": "This very pair wasn't compared. In the check's Al₂O₃ on Si, the insulator's conduction edge over the channel's valence edge is 1.37 eV below the median of 4 series of measurements (whose values span 0.6 eV), and the barrier for holes is 1.87 eV above the median of 6 series of measurements (whose values span 1.0 eV). Nitrogen moves the valence edge, and this design may miss by another amount.", "this_stack": {"electron_barrier_ev": null, "hole_barrier_ev": null, "r2scan_gap_at_one_k_point_ev": 0.491}, "mean_of_all_stacks": {"electron_barrier_ev": null, "hole_barrier_ev": null, "percent_with_a_gap": 60.0}, "partly_crystallised": false, "strongest_bragg_peak_of_the_cations": 0.177, "mean_atom_of_the_channel_faces": {"bonds_to_insulator_anions": 1.875, "bonds_to_insulator_cations": 0.062, "bonds_along_the_face": 0.0, "share_with_under_four_bonds": 0.125}, "largest_force_left_ev_angstrom": 0.1, "quench_ps": 14.1, "structure_from_learned_potential": {"lattice_angstrom": [[10.88, 0.0, 0.0], [0.0, 10.88, 0.0], [0.0, 0.0, 33.668]], "sites_fractional": [["Si", 0.9892, 0.9721, 0.4034], ["Si", 0.2713, 0.2741, 0.4074], ["Si", 0.9951, 0.4953, 0.4017], ["Si", 0.2632, 0.7691, 0.3889], ["Si", 0.4598, 0.9514, 0.4114], ["Si", 0.7979, 0.2781, 0.4075], ["Si", 0.4873, 0.4788, 0.409], ["Si", 0.778, 0.7717, 0.4066], ["Si", 0.1287, 0.3725, 0.3643], ["Si", 0.3758, 0.1174, 0.3703], ["Si", 0.1117, 0.8712, 0.3569], ["Si", 0.3867, 0.6176, 0.3632], ["Si", 0.6342, 0.3724, 0.3689], ["Si", 0.8838, 0.1257, 0.3647], ["Si", 0.6232, 0.8741, 0.3665], ["Si", 0.8738, 0.6281, 0.3633], ["Si", 0.0041, 0.2498, 0.3231], ["Si", 0.2524, 0.0038, 0.3242], ["Si", 0.9925, 0.7428, 0.3199], ["Si", 0.2506, 0.5002, 0.3234], ["Si", 0.5024, 0.2453, 0.3272], ["Si", 0.7471, 0.003, 0.325], ["Si", 0.5056, 0.752, 0.3233], ["Si", 0.7476, 0.4995, 0.3245], ["Si", 0.125, 0.125, 0.2827], ["Si", 0.375, 0.375, 0.2827], ["Si", 0.125, 0.625, 0.2827], ["Si", 0.375, 0.875, 0.2827], ["Si", 0.625, 0.125, 0.2827], ["Si", 0.875, 0.375, 0.2827], ["Si", 0.625, 0.625, 0.2827], ["Si", 0.875, 0.875, 0.2827], ["Si", 0.0, 0.0, 0.2424], ["Si", 0.25, 0.25, 0.2424], ["Si", 0.0, 0.5, 0.2424], ["Si", 0.25, 0.75, 0.2424], ["Si", 0.5, 0.0, 0.2424], ["Si", 0.75, 0.25, 0.2424], ["Si", 0.5, 0.5, 0.2424], ["Si", 0.75, 0.75, 0.2424], ["Si", 0.125, 0.375, 0.202], ["Si", 0.375, 0.125, 0.202], ["Si", 0.125, 0.875, 0.202], ["Si", 0.375, 0.625, 0.202], ["Si", 0.625, 0.375, 0.202], ["Si", 0.875, 0.125, 0.202], ["Si", 0.625, 0.875, 0.202], ["Si", 0.875, 0.625, 0.202], ["Si", 0.0, 0.25, 0.1616], ["Si", 0.25, 0.0, 0.1616], ["Si", 0.0, 0.75, 0.1616], ["Si", 0.25, 0.5, 0.1616], ["Si", 0.5, 0.25, 0.1616], ["Si", 0.75, 0.0, 0.1616], ["Si", 0.5, 0.75, 0.1616], ["Si", 0.75, 0.5, 0.1616], ["Si", 0.125, 0.125, 0.1212], ["Si", 0.375, 0.375, 0.1212], ["Si", 0.125, 0.625, 0.1212], ["Si", 0.375, 0.875, 0.1212], ["Si", 0.625, 0.125, 0.1212], ["Si", 0.875, 0.375, 0.1212], ["Si", 0.625, 0.625, 0.1212], ["Si", 0.875, 0.875, 0.1212], ["Si", 0.9938, 0.0083, 0.0812], ["Si", 0.2447, 0.2563, 0.0802], ["Si", 0.0008, 0.5045, 0.0804], ["Si", 0.2491, 0.7494, 0.0815], ["Si", 0.4984, 0.008, 0.0797], ["Si", 0.7431, 0.256, 0.0781], ["Si", 0.5054, 0.4957, 0.0785], ["Si", 0.7456, 0.7539, 0.08], ["Si", 0.131, 0.3911, 0.0383], ["Si", 0.3737, 0.1398, 0.0396], ["Si", 0.1263, 0.8845, 0.0441], ["Si", 0.3789, 0.6276, 0.0418], ["Si", 0.6228, 0.376, 0.0314], ["Si", 0.8727, 0.1339, 0.0388], ["Si", 0.6279, 0.8869, 0.039], ["Si", 0.876, 0.6316, 0.0405], ["Si", 0.9875, 0.2788, 0.0009], ["Si", 0.2691, 0.9868, 0.0036], ["Si", 0.9771, 0.7912, 0.0062], ["Si", 0.2727, 0.506, 0.9952], ["Si", 0.457, 0.2738, 0.9889], ["Si", 0.7652, 0.9959, 0.9961], ["Si", 0.4814, 0.7749, 0.0032], ["Si", 0.7846, 0.4949, 0.994], ["Ca", 0.5133, 0.8973, 0.6995], ["Al", 0.5511, 0.0978, 0.8256], ["N", 0.8568, 0.9773, 0.5088], ["Al", 0.5978, 0.6354, 0.7697], ["O", 0.8433, 0.1682, 0.7408], ["Ca", 0.7128, 0.1748, 0.634], ["O", 0.2337, 0.1807, 0.9003], ["O", 0.3062, 0.0406, 0.4858], ["O", 0.3241, 0.5199, 0.5972], ["Ca", 0.7895, 0.5418, 0.4744], ["O", 0.2024, 0.7937, 0.8033], ["Al", 0.7888, 0.3251, 0.5544], ["O", 0.8832, 0.3788, 0.9853], ["N", 0.6239, 0.2097, 0.7913], ["Ca", 0.2931, 0.7315, 0.6283], ["Ca", 0.8759, 0.1602, 0.8094], ["O", 0.5987, 0.1958, 0.7], ["Ca", 0.2874, 0.7913, 0.9307], ["O", 0.3643, 0.8686, 0.9959], ["Al", 0.2037, 0.9401, 0.4591], ["Ca", 0.7587, 0.6822, 0.8524], ["Al", 0.36, 0.0837, 0.9243], ["O", 0.3495, 0.2981, 0.6873], ["N", 0.921, 0.2127, 0.6571], ["N", 0.7247, 0.0376, 0.9477], ["N", 0.0248, 0.0008, 0.8253], ["Ca", 0.6849, 0.5824, 0.5821], ["O", 0.1634, 0.1309, 0.6871], ["O", 0.6737, 0.7908, 0.585], ["N", 0.4819, 0.1824, 0.9481], ["N", 0.4813, 0.5566, 0.7998], ["Al", 0.2042, 0.2754, 0.7161], ["Ca", 0.3882, 0.5113, 0.5309], ["N", 0.1159, 0.828, 0.4878], ["O", 0.0693, 0.5687, 0.8348], ["O", 0.1515, 0.1928, 0.5258], ["N", 0.5587, 0.9912, 0.5414], ["O", 0.0822, 0.0329, 0.4372], ["Al", 0.5258, 0.8136, 0.5615], ["N", 0.3753, 0.4025, 0.9751], ["Al", 0.7392, 0.0268, 0.5447], ["O", 0.3737, 0.8286, 0.5208], ["O", 0.7949, 0.0143, 0.5931], ["Ca", 0.121, 0.5362, 0.5822], ["Ca", 0.5531, 0.5421, 0.9369], ["N", 0.7693, 0.554, 0.9475], ["O", 0.9366, 0.2649, 0.548], ["N", 0.2328, 0.0167, 0.9564], ["O", 0.999, 0.0268, 0.9104], ["N", 0.743, 0.7284, 0.7831], ["Al", 0.0762, 0.1751, 0.643], ["Al", 0.9112, 0.2758, 0.7078], ["O", 0.0128, 0.3159, 0.8275], ["Al", 0.6769, 0.144, 0.744], ["O", 0.3873, 0.0468, 0.66], ["O", 0.52, 0.782, 0.7558], ["O", 0.7219, 0.6023, 0.6514], ["O", 0.5101, 0.7348, 0.9576], ["Al", 0.2839, 0.1972, 0.4985], ["Al", 0.7364, 0.5294, 0.6984], ["Al", 0.481, 0.0064, 0.6188], ["Al", 0.4441, 0.1674, 0.6908], ["N", 0.5307, 0.9495, 0.4553], ["Ca", 0.8905, 0.9779, 0.7003], ["O", 0.7183, 0.3078, 0.9157], ["N", 0.158, 0.6002, 0.7263], ["O", 0.5335, 0.6631, 0.5383], ["Al", 0.9744, 0.4486, 0.8547], ["Al", 0.8752, 0.6661, 0.6575], ["O", 0.6906, 0.1948, 0.5447], ["N", 0.2704, 0.2744, 0.7675], ["N", 0.3204, 0.8689, 0.422], ["Al", 0.879, 0.7244, 0.7516], ["Ca", 0.3934, 0.8717, 0.8375], ["Al", 0.9946, 0.9095, 0.8703], ["Al", 0.7402, 0.8853, 0.6207], ["Ca", 0.5172, 0.7205, 0.4716], ["Ca", 0.1271, 0.4391, 0.7787], ["O", 0.7062, 0.7073, 0.443], ["Ca", 0.9779, 0.6572, 0.9287], ["O", 0.0767, 0.0776, 0.601], ["Al", 0.8271, 0.4263, 0.9163], ["O", 0.4149, 0.2471, 0.5256], ["O", 0.057, 0.565, 0.4386], ["Al", 0.1647, 0.6976, 0.845], ["Al", 0.4434, 0.964, 0.501], ["Ca", 0.1653, 0.1677, 0.8366], ["O", 0.2169, 0.5821, 0.9566], ["O", 0.5974, 0.1427, 0.8732], ["Al", 0.1245, 0.7599, 0.7167], ["Ca", 0.7272, 0.0124, 0.4539], ["N", 0.8786, 0.8311, 0.6469], ["O", 0.7962, 0.3823, 0.6896], ["Al", 0.0733, 0.209, 0.5696], ["O", 0.7692, 0.3647, 0.605], ["O", 0.5916, 0.9394, 0.8205], ["Ca", 0.2743, 0.4002, 0.9137], ["N", 0.8868, 0.8738, 0.4273], ["Al", 0.6471, 0.869, 0.7777], ["O", 0.1592, 0.7693, 0.5797], ["Al", 0.2211, 0.7629, 0.5305], ["Ca", 0.604, 0.867, 0.9095], ["Al", 0.1174, 0.112, 0.9335], ["Ca", 0.6239, 0.3505, 0.8537], ["O", 0.1372, 0.2988, 0.6095], ["N", 0.8503, 0.8354, 0.8906], ["N", 0.2011, 0.5971, 0.5169], ["O", 0.3833, 0.0801, 0.8189], ["Ca", 0.3396, 0.3309, 0.6187], ["O", 0.3132, 0.6693, 0.8637], ["Ca", 0.3324, 0.6823, 0.7573], ["Al", 0.6366, 0.1682, 0.9242], ["N", 0.8824, 0.8915, 0.9826], ["Al", 0.0816, 0.6483, 0.4831], ["O", 0.3814, 0.3748, 0.4084], ["O", 0.9241, 0.6855, 0.4963], ["O", 0.9912, 0.4493, 0.9069], ["O", 0.404, 0.0641, 0.7304], ["Al", 0.0959, 0.9148, 0.7849], ["N", 0.2581, 0.8365, 0.6951], ["O", 0.4987, 0.1657, 0.6024], ["O", 0.6849, 0.9763, 0.7399], ["O", 0.6209, 0.9695, 0.646], ["N", 0.8824, 0.6116, 0.7131], ["O", 0.5645, 0.6902, 0.8741], ["O", 0.5148, 0.5249, 0.4531], ["O", 0.8102, 0.4717, 0.8607], ["O", 0.4568, 0.4547, 0.8827], ["Al", 0.9384, 0.8469, 0.4855], ["O", 0.8866, 0.3999, 0.4206], ["O", 0.7852, 0.2087, 0.4495], ["N", 0.0547, 0.3583, 0.7179], ["O", 0.4081, 0.9467, 0.8992], ["Al", 0.2568, 0.0003, 0.7042], ["O", 0.611, 0.5311, 0.7299], ["O", 0.747, 0.4581, 0.5305], ["Al", 0.3229, 0.118, 0.7723], ["Al", 0.5304, 0.162, 0.5506], ["O", 0.1059, 0.7897, 0.8839], ["N", 0.9997, 0.8407, 0.7446], ["Al", 0.0332, 0.5201, 0.6988], ["Ca", 0.9923, 0.9012, 0.5876], ["O", 0.0512, 0.2253, 0.9616], ["Al", 0.8642, 0.9494, 0.9304], ["Ca", 0.9726, 0.1659, 0.4875], ["O", 0.4328, 0.8592, 0.6033], ["O", 0.2313, 0.2574, 0.4531], ["Al", 0.8835, 0.3855, 0.6416], ["Al", 0.4535, 0.5889, 0.8524], ["O", 0.1994, 0.015, 0.7586], ["Ca", 0.4861, 0.3744, 0.7586], ["N", 0.9814, 0.5293, 0.6429]]}, "structure_after_r2scan": {"lattice_angstrom": [[10.88, 0.0, 0.0], [0.0, 10.88, 0.0], [0.0, 0.0, 33.668]], "sites_fractional": [["Si", 0.9872, 0.972, 0.4034], ["Si", 0.2724, 0.2758, 0.4078], ["Si", 0.9936, 0.495, 0.4011], ["Si", 0.2635, 0.7687, 0.3887], ["Si", 0.4575, 0.9536, 0.412], ["Si", 0.7982, 0.2774, 0.4078], ["Si", 0.4925, 0.4757, 0.4084], ["Si", 0.7743, 0.7728, 0.4063], ["Si", 0.1283, 0.3723, 0.3646], ["Si", 0.3738, 0.1187, 0.3706], ["Si", 0.1101, 0.8699, 0.3572], ["Si", 0.3879, 0.6164, 0.3636], ["Si", 0.6348, 0.3693, 0.3682], ["Si", 0.8847, 0.1265, 0.3649], ["Si", 0.6195, 0.8755, 0.3668], ["Si", 0.871, 0.6279, 0.3636], ["Si", 0.0048, 0.2498, 0.3229], ["Si", 0.2523, 0.0028, 0.3243], ["Si", 0.9911, 0.7417, 0.32], ["Si", 0.2505, 0.4997, 0.3236], ["Si", 0.5013, 0.2445, 0.3268], ["Si", 0.7469, 0.0032, 0.3251], ["Si", 0.5051, 0.7512, 0.323], ["Si", 0.7473, 0.4984, 0.3242], ["Si", 0.125, 0.125, 0.2827], ["Si", 0.375, 0.375, 0.2827], ["Si", 0.125, 0.625, 0.2827], ["Si", 0.375, 0.875, 0.2827], ["Si", 0.625, 0.125, 0.2827], ["Si", 0.875, 0.375, 0.2827], ["Si", 0.625, 0.625, 0.2827], ["Si", 0.875, 0.875, 0.2827], ["Si", 0.0, 0.0, 0.2424], ["Si", 0.25, 0.25, 0.2424], ["Si", 0.0, 0.5, 0.2424], ["Si", 0.25, 0.75, 0.2424], ["Si", 0.5, 0.0, 0.2424], ["Si", 0.75, 0.25, 0.2424], ["Si", 0.5, 0.5, 0.2424], ["Si", 0.75, 0.75, 0.2424], ["Si", 0.125, 0.375, 0.202], ["Si", 0.375, 0.125, 0.202], ["Si", 0.125, 0.875, 0.202], ["Si", 0.375, 0.625, 0.202], ["Si", 0.625, 0.375, 0.202], ["Si", 0.875, 0.125, 0.202], ["Si", 0.625, 0.875, 0.202], ["Si", 0.875, 0.625, 0.202], ["Si", 0.0, 0.25, 0.1616], ["Si", 0.25, 0.0, 0.1616], ["Si", 0.0, 0.75, 0.1616], ["Si", 0.25, 0.5, 0.1616], ["Si", 0.5, 0.25, 0.1616], ["Si", 0.75, 0.0, 0.1616], ["Si", 0.5, 0.75, 0.1616], ["Si", 0.75, 0.5, 0.1616], ["Si", 0.125, 0.125, 0.1212], ["Si", 0.375, 0.375, 0.1212], ["Si", 0.125, 0.625, 0.1212], ["Si", 0.375, 0.875, 0.1212], ["Si", 0.625, 0.125, 0.1212], ["Si", 0.875, 0.375, 0.1212], ["Si", 0.625, 0.625, 0.1212], ["Si", 0.875, 0.875, 0.1212], ["Si", 0.9926, 0.0071, 0.0813], ["Si", 0.2453, 0.2545, 0.0804], ["Si", 0.0021, 0.5018, 0.0809], ["Si", 0.2508, 0.747, 0.0823], ["Si", 0.4983, 0.0065, 0.08], ["Si", 0.744, 0.254, 0.0782], ["Si", 0.5054, 0.4935, 0.0787], ["Si", 0.7458, 0.754, 0.0802], ["Si", 0.1297, 0.3865, 0.0384], ["Si", 0.3722, 0.135, 0.0397], ["Si", 0.129, 0.8812, 0.0448], ["Si", 0.3762, 0.6223, 0.0423], ["Si", 0.6198, 0.3699, 0.0312], ["Si", 0.8718, 0.1297, 0.0384], ["Si", 0.6251, 0.8828, 0.0391], ["Si", 0.871, 0.6209, 0.0406], ["Si", 0.9878, 0.2731, 0.0011], ["Si", 0.2692, 0.9822, 0.0036], ["Si", 0.9621, 0.796, 0.0152], ["Si", 0.2704, 0.5001, 0.996], ["Si", 0.4544, 0.2667, 0.989], ["Si", 0.7613, 0.9908, 0.9967], ["Si", 0.4789, 0.7681, 0.0042], ["Si", 0.7789, 0.4837, 0.9937], ["Ca", 0.5086, 0.8828, 0.6995], ["Al", 0.5464, 0.0822, 0.8258], ["N", 0.8526, 0.9679, 0.5087], ["Al", 0.5923, 0.6195, 0.7698], ["O", 0.8367, 0.1526, 0.7407], ["Ca", 0.7084, 0.1598, 0.6337], ["O", 0.23, 0.1703, 0.9], ["O", 0.2992, 0.0328, 0.4877], ["O", 0.3174, 0.5118, 0.5969], ["Ca", 0.7645, 0.5385, 0.4745], ["O", 0.1961, 0.7804, 0.804], ["Al", 0.7845, 0.314, 0.5549], ["O", 0.8815, 0.3717, 0.9865], ["N", 0.617, 0.1946, 0.7912], ["Ca", 0.286, 0.7207, 0.6278], ["Ca", 0.8716, 0.1464, 0.8087], ["O", 0.5925, 0.1793, 0.6998], ["Ca", 0.2847, 0.78, 0.9313], ["O", 0.364, 0.8642, 0.9966], ["Al", 0.1987, 0.9358, 0.4594], ["Ca", 0.7516, 0.6721, 0.8522], ["Al", 0.3565, 0.074, 0.9241], ["O", 0.3432, 0.2824, 0.6876], ["N", 0.9162, 0.1971, 0.6568], ["N", 0.7216, 0.0285, 0.9482], ["N", 0.0178, 0.9866, 0.8257], ["Ca", 0.6771, 0.5697, 0.5822], ["O", 0.158, 0.114, 0.6872], ["O", 0.6665, 0.7767, 0.5846], ["N", 0.4774, 0.1747, 0.948], ["N", 0.4771, 0.5404, 0.8004], ["Al", 0.198, 0.259, 0.7164], ["Ca", 0.3819, 0.5027, 0.5306], ["N", 0.1119, 0.8206, 0.4874], ["O", 0.0633, 0.5567, 0.8342], ["O", 0.1483, 0.193, 0.526], ["N", 0.5536, 0.9806, 0.5425], ["O", 0.0772, 0.0297, 0.4385], ["Al", 0.5194, 0.8017, 0.5604], ["N", 0.3722, 0.3959, 0.9761], ["Al", 0.734, 0.0151, 0.5446], ["O", 0.3702, 0.82, 0.5207], ["O", 0.7896, 0.9995, 0.593], ["Ca", 0.1144, 0.5304, 0.581], ["Ca", 0.5463, 0.5333, 0.9372], ["N", 0.7632, 0.5431, 0.9474], ["O", 0.9322, 0.2539, 0.5493], ["N", 0.2293, 0.0084, 0.9566], ["O", 0.9956, 0.0157, 0.9112], ["N", 0.737, 0.713, 0.7831], ["Al", 0.0718, 0.159, 0.6429], ["Al", 0.9056, 0.2593, 0.7075], ["O", 0.0058, 0.3038, 0.828], ["Al", 0.6706, 0.1287, 0.7438], ["O", 0.3824, 0.0282, 0.6602], ["O", 0.5143, 0.7659, 0.7557], ["O", 0.7158, 0.5858, 0.6514], ["O", 0.5066, 0.726, 0.9586], ["Al", 0.2807, 0.1904, 0.4987], ["Al", 0.731, 0.5132, 0.6983], ["Al", 0.4762, 0.9916, 0.6187], ["Al", 0.4381, 0.1516, 0.6901], ["N", 0.5265, 0.9496, 0.4563], ["Ca", 0.883, 0.9614, 0.7], ["O", 0.7142, 0.2964, 0.915], ["N", 0.1495, 0.5854, 0.7266], ["O", 0.5294, 0.652, 0.5364], ["Al", 0.9678, 0.4384, 0.8545], ["Al", 0.8692, 0.6495, 0.657], ["O", 0.6864, 0.1835, 0.5455], ["N", 0.263, 0.259, 0.7681], ["N", 0.3173, 0.8711, 0.4215], ["Al", 0.8735, 0.7088, 0.7516], ["Ca", 0.3878, 0.8579, 0.8382], ["Al", 0.99, 0.8968, 0.8711], ["Al", 0.7349, 0.8699, 0.6203], ["Ca", 0.5098, 0.7175, 0.4697], ["Ca", 0.12, 0.4244, 0.7784], ["O", 0.7012, 0.7155, 0.4437], ["Ca", 0.9626, 0.651, 0.9302], ["O", 0.0731, 0.0643, 0.6001], ["Al", 0.8189, 0.4178, 0.9149], ["O", 0.4119, 0.2375, 0.5265], ["O", 0.0683, 0.5654, 0.4354], ["Al", 0.1589, 0.6845, 0.8457], ["Al", 0.4381, 0.9582, 0.5018], ["Ca", 0.1596, 0.1558, 0.8365], ["O", 0.2129, 0.577, 0.9578], ["O", 0.5924, 0.1278, 0.8734], ["Al", 0.1168, 0.7449, 0.7161], ["Ca", 0.7241, 0.0093, 0.4534], ["N", 0.873, 0.8149, 0.6467], ["O", 0.7916, 0.3666, 0.6895], ["Al", 0.0703, 0.199, 0.57], ["O", 0.7613, 0.3504, 0.6056], ["O", 0.5865, 0.9233, 0.8209], ["Ca", 0.2706, 0.3864, 0.9152], ["N", 0.8847, 0.8731, 0.4263], ["Al", 0.6412, 0.8535, 0.7776], ["O", 0.153, 0.7595, 0.5789], ["Al", 0.2161, 0.7548, 0.5296], ["Ca", 0.5991, 0.8552, 0.9104], ["Al", 0.1139, 0.1038, 0.9336], ["Ca", 0.6154, 0.3368, 0.8532], ["O", 0.1342, 0.2839, 0.6109], ["N", 0.8463, 0.8233, 0.8926], ["N", 0.1957, 0.5896, 0.5163], ["O", 0.3789, 0.0645, 0.8191], ["Ca", 0.3341, 0.3231, 0.6192], ["O", 0.3085, 0.6572, 0.8639], ["Ca", 0.3245, 0.6694, 0.7573], ["Al", 0.6317, 0.1578, 0.9241], ["N", 0.8808, 0.8832, 0.9838], ["Al", 0.0778, 0.6414, 0.4816], ["O", 0.381, 0.378, 0.4125], ["O", 0.9187, 0.6756, 0.4925], ["O", 0.982, 0.4438, 0.9067], ["O", 0.397, 0.0499, 0.7302], ["Al", 0.0895, 0.9004, 0.7851], ["N", 0.253, 0.8195, 0.6959], ["O", 0.4936, 0.1528, 0.6036], ["O", 0.6783, 0.961, 0.7399], ["O", 0.6161, 0.9539, 0.646], ["N", 0.8766, 0.5963, 0.7129], ["O", 0.5587, 0.6762, 0.8752], ["O", 0.5347, 0.5206, 0.4517], ["O", 0.8025, 0.4615, 0.8598], ["O", 0.45, 0.4417, 0.8834], ["Al", 0.9335, 0.8387, 0.4837], ["O", 0.8851, 0.4009, 0.4211], ["O", 0.7855, 0.2068, 0.4498], ["N", 0.0488, 0.3427, 0.718], ["O", 0.4036, 0.9349, 0.9], ["Al", 0.2522, 0.9841, 0.7042], ["O", 0.6057, 0.5154, 0.73], ["O", 0.7456, 0.4489, 0.5316], ["Al", 0.3172, 0.1021, 0.7726], ["Al", 0.5263, 0.1516, 0.5517], ["O", 0.1, 0.7762, 0.885], ["N", 0.9935, 0.8261, 0.7449], ["Al", 0.0268, 0.5041, 0.6983], ["Ca", 0.9854, 0.8902, 0.5855], ["O", 0.0512, 0.2207, 0.9613], ["Al", 0.8602, 0.9415, 0.931], ["Ca", 0.9701, 0.1606, 0.4877], ["O", 0.4273, 0.8451, 0.6029], ["O", 0.2311, 0.2502, 0.453], ["Al", 0.8785, 0.3703, 0.6413], ["Al", 0.4479, 0.5752, 0.8528], ["O", 0.1942, 0.9991, 0.7591], ["Ca", 0.4791, 0.3589, 0.7582], ["N", 0.9762, 0.5142, 0.6426]]}, "definitions": "The barrier for holes is the channel's valence edge less the insulator's, and that for electrons is the insulator's conduction edge less the channel's. By our own rule, the glass's valence edge passes over one filled level for every 20 anions, which in oxides usually puts it 0.2 to 0.7 eV under the highest, and with nitrogen can put it further. Its conduction edge passes over up to as many empty levels that are spread over fewer than ten atoms.", "run_times": ["r²SCAN and HSE06 on the channel's crystal in our DFT code (8 atoms): 26 s on 16 vCPUs (Intel Xeon).", "melt, quench and vibrations of the glass with PET-MAD, 6 runs (128 atoms): 1,989 to 3,092 s each on 4 vCPUs (AMD EPYC, Intel Xeon).", "r²SCAN relaxation of the glass in our DFT code, 6 runs (128 atoms): 128 to 1,227 s each on 16 vCPUs (AMD EPYC, Intel Xeon).", "levels of the glass in our DFT code, once with HSE06 and twice with dielectric-dependent PBE0, 6 runs (128 atoms): 198 to 693 s each on 16 vCPUs (AMD EPYC, Intel Xeon).", "melt and quench of the insulator on the channel with PET-MAD, 10 runs (240 atoms): 596 to 2,521 s each on 16 vCPUs (AMD EPYC, Intel Xeon).", "r²SCAN relaxation of the stack in our DFT code, 10 runs (240 atoms): 106 to 427 s each on 16 vCPUs (AMD EPYC, Intel Xeon)."]}